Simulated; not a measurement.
{"formula": "ZnInMoF6", "space_group": "P312", "property": "lattice thermal conductivity", "of": {"temperature_K": 300}, "method": {"name": "the phonons' Boltzmann equation with three-phonon, four-phonon and isotope scattering but none by spins, and wave-like tunnelling between branches, on forces from r²SCAN+U", "program": "The DFT code, phono3py 4.13 and FourPhonon 1.3, with our own scripts for the force constants", "known_error": "In our test of r²SCAN near 300 K on 7 crystals with such strongly damped phonons, it was typically a factor of 1.4 from the measured value, and mostly too low. None of those was a metal or a magnet, or held hydrogen."}, "notes": ["The crystal is taken as perfectly ordered, and any mixing of its elements on one kind of site, as in a solid solution, would usually lower the conductivity, and greatly if their masses differ widely.", "The conductivity is a mean over directions, for the perfect lattice as it is at 0 K, whether or not that survives to this temperature.", "The force constants were fitted to the forces in 158 randomly displaced supercells, with Born charges found by perturbation theory with PBEsol+U, on the crystal as relaxed in that, with a U of 4.38 eV on Mo.", "The forces are those of the ferromagnetic state that was calculated, at 0 K. Heat that the spins carry is left out, and so is their scattering of phonons. That scattering would lower the lattice's part, above all where the spins are disordered. In our test at 300 K, MnF₂, MnO and MnTe, and NiO and Fe₂O₃ with a U, came out at 0.7 to 1.4 times their measured conductivities, but Cr₂O₃ at 3.4 times.", "The strongest bonds set the cubic forces' share, which says little of a loosely held atom.", "The carriers' medians are weighted by the heat that each mode carries, and that of the free path needn't be the product of the other two. These medians follow whichever modes still carry the heat, so more scattering can raise them.", "The carriers' speed along a direction is only its part that way, and the figures that name no direction are of the mean.", "Branches are counted from the lowest at each wavevector.", "The phonons' mesh has 1,089 wavevectors, and a listed mode's share of the heat is that of all its equivalent wavevectors together. The modes nearest Γ also stand for the longer waves that the mesh misses, so their shares, and those of the lowest frequencies, depend on the mesh. The four-phonon rates are sampled at random, so the lifetime and share of a mode that is scattered mostly that way can be far off.", "Tunnelling between branches is in the conductivity, and is left out of the shares of the heat and of the medians.", "The heat capacity and the diffusivity too are the vibrations' alone.", "Wavevectors q are in the reciprocal axes of the conventional cell.", "The remaining notes are on the crystal's structure and ground state.", "The gap in r²SCAN+U may be too narrow, but a U on Mo or W can also open a gap in a crystal that is really a metal.", "r²SCAN+U can choose the wrong magnetic order, or give one to a crystal that really has none."], "caution": "Some of these results are doubtful; see the notes after them.", "values": {"conductivity_W_per_m_K": 0.94, "conductivity_by_axis_W_per_m_K": {"a": 1.2, "b": 1.2, "c": 0.48}, "isotopically_pure_conductivity_W_per_m_K": 0.94, "conductivity_in_100_nm_grains_W_per_m_K": 0.89, "conductivity_by_axis_within_one_100_nm_grain_W_per_m_K": {"a": 1.1, "b": 1.1, "c": 0.46}, "frequency_below_which_heat_is_carried_in_100_nm_grains_cm-1": {"50%": 72, "90%": 208}, "percent_of_heat_by_the_lowest_three_branches_in_100_nm_grains": 45, "lattice_thermal_diffusivity_mm2_per_s": 0.44, "isochoric_heat_capacity_MJ_per_m3_K": 2.12, "heat_carriers": {"median_free_path_nm": 1.8, "median_speed_km_per_s": 1.5, "median_lifetime_ps": 1.2, "percent_of_heat_capacity_that_carries_half_the_heat": 6.0}, "heat_carriers_along_the_best_direction": {"median_speed_km_per_s": 1.3, "median_lifetime_ps": 1.0, "percent_of_heat_capacity_that_carries_half_the_heat": 3.6}, "heat_carriers_along_the_worst_direction": {"median_speed_km_per_s": 0.92, "median_lifetime_ps": 3.2, "percent_of_heat_capacity_that_carries_half_the_heat": 1.1}, "frequency_below_which_heat_is_carried_cm-1": {"50%": 57, "90%": 201}, "percent_of_heat_by_frequency_cm-1": {"0 to 50": 48, "50 to 100": 17, "100 to 150": 14, "150 to 200": 11, "200 to 250": 2, "250 to 300": 1, "300 to 350": 0, "350 to 400": 1, "400 to 450": 4, "over 450": 2}, "percent_of_heat_by_branch": {"1": 15, "2": 21, "3": 11, "4": 1, "5": 3, "6": 8, "7 to 27": 39}, "modes_that_carry_the_most_heat": [{"branch": 3, "at": "q = (1/11, 0, 0)", "equivalent_wavevectors": 6, "frequency_cm-1": 25, "speed_km_per_s": 3.9, "lifetime_ps": 9.2, "percent_of_heat": 5.3}, {"branch": 1, "at": "q = (1/11, 0, 1/9)", "equivalent_wavevectors": 12, "frequency_cm-1": 14, "speed_km_per_s": 1.8, "lifetime_ps": 12, "percent_of_heat": 2.6}, {"branch": 3, "at": "q = (1/11, 0, 1/9)", "equivalent_wavevectors": 12, "frequency_cm-1": 30, "speed_km_per_s": 3.3, "lifetime_ps": 2.9, "percent_of_heat": 2.2}, {"branch": 2, "at": "q = (1/11, 0, 1/9)", "equivalent_wavevectors": 12, "frequency_cm-1": 15, "speed_km_per_s": 1.6, "lifetime_ps": 12, "percent_of_heat": 2.1}, {"branch": 2, "at": "q = (1/11, 0, 0)", "equivalent_wavevectors": 6, "frequency_cm-1": 12, "speed_km_per_s": 1.8, "lifetime_ps": 16, "percent_of_heat": 2.0}, {"branch": 2, "at": "q = (1/11, 1/11, 0)", "equivalent_wavevectors": 6, "frequency_cm-1": 20, "speed_km_per_s": 1.8, "lifetime_ps": 18, "percent_of_heat": 1.7}, {"branch": 2, "at": "q = (1/11, 1/11, 1/9)", "equivalent_wavevectors": 6, "frequency_cm-1": 19, "speed_km_per_s": 1.4, "lifetime_ps": 18, "percent_of_heat": 1.1}, {"branch": 1, "at": "q = (1/11, 0, 0)", "equivalent_wavevectors": 6, "frequency_cm-1": 9, "speed_km_per_s": 1.3, "lifetime_ps": 14, "percent_of_heat": 0.9}], "heat_capacity_weighted_anharmonic_linewidth_percent_of_frequency": 6.3, "that_linewidth_without_four_phonon_scattering_percent": 3.6, "cubic_forces_at_classical_thermal_displacements_percent_of_harmonic": 23, "four_phonon_percent_of_heat_carrying_phonons_scattering": 32, "tunnelling_percent_of_conductivity": 29}, "structure": {"cell": {"a": 5.499, "c": 5.883}, "sites": [["Zn", "1a", 0, 0, 0], ["In", "1d", "1/3", "2/3", 0.5], ["Mo", "1e", "2/3", "1/3", 0], ["F", "6l", 0.3293, 0.0308, 0.1842]], "relaxed_in": "r²SCAN+U (U = 2.7 eV on Mo)", "starting_structure": "a calculated one from the Alexandria database"}, "ground_state": {"method": "r²SCAN+U", "program": "dft", "energy_above_hull_meV_per_atom": 63, "magnetic_order": "ferromagnetic", "kind_of_order_is_decided_in_this_method": false}, "notes_on_the_results": {"notes": ["The conductivity would be 47% higher without four-phonon scattering, and unchanged in the relaxation-time approximation.", "Our own correction for the longest sound waves, which phono3py's mesh samples poorly, gives 5% of the conductivity.", "The grains' walls are taken to scatter every phonon. The conductivity in grains includes 0.28 W/(m K) of tunnelling, which was calculated again with the walls' scattering added to the modes' widths. The values by axis within one grain include tunnelling.", "Tunnelling isn't calculated again for the mean values without four-phonon scattering and with one isotope of each element, but is held at 0.27 W/(m K).", "By the fitted force constants, the lowest optical mode at Γ is 54 cm⁻¹, moving the atoms mostly along c, with 68% of its kinetic energy on In, 18% on F and 13% on Mo; and the lowest mode of the waves that double the cell, at L, is 30 cm⁻¹, with 54% of its kinetic energy on In, 17% on Zn, 16% on F and 13% on Mo. Under 40 cm⁻¹ the fit can be off by tens of cm⁻¹, and can hide a weak instability. A mode can be low because its atoms are heavy, so these shares needn't show which atom is held most loosely.", "At 300 K its phonons are strongly damped. Heat then also shifts their frequencies, which is left out, and can change the value by a third or more.", "A separate calculation of its harmonic spectrum, by frozen waves, found no imaginary mode at its own wavevectors.", "The remaining notes are on the crystal's structure and ground state.", "The lowest calculated mixture of competing phases rests on the fitted energy of Mo, with which that metal's compounds are usually off by 0.1 eV for each of its atoms, and seldom by over 0.3. Alloys and other metal-rich compounds of Mo are left out in r²SCAN+U, and one of them might lower the mixture.", "The magnetic order is undecided, since the lowest states are too close to rank with confidence.", "The gap depends on the order: in r²SCAN+U and on the same k-points, another state, with opposed spins and no net moment, has a gap that is 0.21 eV wider."]}, "run_times": {"this_property": ["Drawing of randomly displaced supercells: 1 s on 4 vCPUs (Intel Xeon).", "r²SCAN+U single point, 146 runs (spin-polarised): from 8 s (27 atoms, 12 k-points) to 27 s (27 atoms, 24 k-points) on 16 vCPUs, summing to 35 min.", "r²SCAN+U single point, 16 runs (27 atoms, spin-polarised): from 14 s to 76 s (both of those: 9 k-points) on 4 vCPUs, summing to 10 min.", "PBEsol+U single point (9 atoms, 81 k-points, spin-polarised): 5 s on 4 vCPUs (AMD EPYC).", "PBEsol+U relaxation (9 atoms, 81 k-points, spin-polarised, 7 steps): 61 s on 4 vCPUs (Intel Xeon).", "PBEsol+U relaxation (9 atoms, 7×7×7 k-mesh, spin-polarised, 2 steps): 10 s on 16 vCPUs (AMD EPYC).", "PBEsol+U single point with band energies, 3 runs (9 atoms, 7×7×7 k-mesh, spin-polarised): from 23 s to 77 s (both of those: bands at 27 k-points) on 4 vCPUs, summing to 2.1 min.", "PBEsol+U DFPT permittivity and Born charges with their ground state (9 atoms, 4×4×4 k-mesh, further k-points of its own for the field's response, spin-polarised): 23 s on 4 vCPUs (AMD EPYC).", "phono3py and FourPhonon, phonon Boltzmann transport with three-phonon scattering and randomly sampled four-phonon processes, after a fit of force constants to given forces (9 atoms, 1,089 three-phonon q-points): 5.4 min on 16 vCPUs (AMD EPYC).", "Together these used 12 vCPU-hours."]}}